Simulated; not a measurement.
{"formula": "K3BrF2", "space_group": "Immm", "property": "relaxed structure and formation energy", "method": {"name": "r²SCAN+rVV10", "program": "dft"}, "notes": ["A learned potential took the relaxation's first steps, and DFT finished it. No distortion of lower symmetry was looked for, except any that an order of spins or orbitals brings, so the crystal may be unstable against one.", "The hull is built from a list of measured and predicted phases of these elements, in the same method. Most of those were relaxed by a learned potential and then loosely by DFT, which in a few left the potential's cell as it was.", "A label such as K1 counts that element's sites, in the structure's order.", "The formation energy is relative to bcc K, solid Br₂ and F₂ molecules.", "Our list of phases has no other structure of this formula, so none was compared.", "The gap of a halide in r²SCAN+rVV10 is typically 25 to 35% too narrow, by our tests."], "structure": {"cell": {"a": 4.262, "b": 5.201, "c": 13.304}, "sites": [["K", "2a", 0, 0, 0], ["K", "4j", 0.5, 0, 0.2976], ["Br", "2c", 0.5, 0.5, 0], ["F", "4i", 0, 0, 0.1902]], "relaxed_in": "r²SCAN+rVV10", "before_relaxation": {"source": "a calculated one from the Alexandria database", "space_group": "Immm", "cell": {"a": 4.331, "b": 5.341, "c": 13.706}, "sites": [["K", "2a", 0, 0, 0], ["K", "4j", 0.5, 0, 0.2975], ["Br", "2c", 0.5, 0.5, 0], ["F", "4i", 0, 0, 0.1894]]}}, "values": {"formation_energy_eV_per_atom": -2.611, "energy_above_hull_meV_per_atom": 27, "cohesive_energy_eV_per_atom": 3.61, "band_gap_eV": 5.28, "gap_is_direct": true, "least_direct_gap_eV": 5.28, "density_g_per_cm3": 2.65, "volume_Å3_per_atom": 24.58, "magnetic_order": "none", "dimensions_of_bonding": 3, "is_polar": false, "nearest_neighbours_Å": {"K–F": 2.53, "K–Br": 3.36}, "neighbours": {"K1": "2 F at 2.53 Å (180° apart) and 4 Br at 3.36 Å [KF₂Br₄ octahedron, angles 79 to 101°]", "K2": "4 F (2 at 2.57 and 2 at 2.61 Å) and 2 Br at 3.43 Å [KF₄Br₂ octahedron, angles 77 to 112°]", "Br": "8 K (4 at 3.36 and 4 at 3.43 Å)", "F": "5 K (1 at 2.53, 2 at 2.57 and 2 at 2.61 Å)"}, "shortest_distances_of_other_pairs_Å": {"K–K": 3.59}, "lowest_mixture_of_other_formulas": [{"formula": "KF", "space_group": "Fm-3m", "share_of_atoms": 0.667, "formation_energy_eV_per_atom": -2.967, "structure_is_from": "the Materials Project"}, {"formula": "KBr", "space_group": "Fm-3m", "share_of_atoms": 0.333, "formation_energy_eV_per_atom": -1.979, "structure_is_from": "the Materials Project"}], "energy_above_that_mixture_meV_per_atom": 27}, "notes_on_the_results": {"notes": ["The relaxed crystal is itself among the listed phases, one from Alexandria.", "No moments survive from a start with parallel spins.", "The band gap is direct, at Γ."], "on_the_method": {"known_error": "On compounds with a large volume per atom in our tests, it missed measured formation enthalpies by 0.06 eV per atom and volumes by 1.7% on average. Its competing phases and elements may have used any of our builds. Put on one zero, their energies agreed within 0.13 meV per atom in nine of ten, but about one magnetic run in fifty ended in another state."}}, "run_times": {"relaxation_and_ground_state": ["The learned potential PET-MAD, first guess at the structure, which DFT may not use (6 atoms): 10 s on 4 vCPUs (AMD EPYC).", "r²SCAN+rVV10 single point, 2 runs (6 atoms): 11 s (240 k-points) and 15 s (72 k-points, spin-polarised) on 4 vCPUs (Intel Xeon).", "r²SCAN+rVV10 relaxation (6 atoms, 72 k-points, 5 steps): 12 s on 4 vCPUs (Intel Xeon).", "r²SCAN+rVV10 single point with band energies, 2 runs (6 atoms, 72 k-points): 8 s (bands at 4 k-points) and 9 s (bands at 95 k-points) on 4 vCPUs (Intel Xeon).", "Together these used 4.3 vCPU-minutes."]}}